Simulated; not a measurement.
{"formula": "ScZr2Ni", "space_group": "P4mm", "property": "magnetic moments under pressure", "method": {"name": "r²SCAN, from cells of slightly less and more volume with the shape and atoms relaxed, at 0 K", "program": "dft", "known_error": "In our tests of r²SCAN on three strongly magnetic metals, the net moment's fall with pressure was within 12% of the measured one in two of them, but three times too small in YFe₂, and in 29 crystals whose d ln m/d ln V was 1 or more, another meta-GGA found no magnetic order in half, and typically differed by a factor of two in the rest."}, "caution": "The crystal's structure or ground state is in some doubt; see the notes after the results.", "values": {"log_moment_slope_with_log_volume": 5.62, "hydrostatic_bulk_modulus_GPa": 84.2}, "structure": {"cell": {"a": 3.215, "c": 7.659}, "sites": [["Sc", "1a", 0, 0, 0], ["Zr", "1a", 0, 0, 0.4086], ["Zr", "1b", 0.5, 0.5, 0.6908], ["Ni", "1b", 0.5, 0.5, 0.2058]], "relaxed_in": "r²SCAN", "starting_structure": "a calculated one from the Alexandria database"}, "ground_state": {"method": "r²SCAN", "program": "dft", "energy_above_hull_meV_per_atom": 93, "magnetic_order": "antiferromagnetic", "kind_of_order_is_decided_in_this_method": false}, "notes_on_the_results": {"notes": ["With 2% less and more volume (steps of 0.02 in ln V), and the shape and atoms relaxed, in the same magnetic order, the pressure changes by +1.78 and −1.59 GPa, which is a bulk modulus of 84.2 GPa. Each 1% of volume changes a by 0.16% and c by 0.69%.", "The integral of the spin density's size, which is 0.25 μB per atom, changes by −9.87% when squeezed and by +12.63% when stretched, so d ln m/d ln V is 5.62.", "The remaining notes are on the crystal's structure and ground state.", "Another structure of this formula, one from Alexandria in space group Cmcm, lies 41 meV per atom below the crystal.", "The magnetic order is undecided, since the lowest states are too close to rank with confidence. DFT often gives a metal weak moments that the real one lacks, so this one's may not be real."]}, "run_times": {"this_property": ["r²SCAN relaxation in a fixed cell, 7 runs (8 atoms, 576 k-points, spin-polarised): from 12 s (1 step) to 30 s (3 steps) on 16 vCPUs, summing to 2.5 min."]}}